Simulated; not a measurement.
{"film": "Mo", "face": "Mo(110)", "precursor": "MoCl5", "co_reactants": ["O2"], "about": "A calculated cycle of thermal atomic layer deposition (ALD), in growth on one face of the film itself, so it says nothing of nucleation on another material. Its values are calculated, and use a measurement only where they say so. The precursor and the process may never have been tried, and volatility wasn't calculated. * marks an adsorbed species, (g) a gas and (s) a solid. Formulas show which atoms are joined, and no multiple bonds.", "caveat": "In rev-vdW-DF2's tests of this slab with Cl, CO and an adatom, a finer k-mesh than the energies' moved an energy of adsorption by up to 0.03 eV (1.5%), a wider cell (where the site was the same) by 0.02 eV (0.8%), and more held layers by 0.02 eV (0.9%), where the percentages are of those energies' mean size.", "series": ["Thermal ALD on Mo(110) with O2, in which the metal's precursor changes", "Thermal ALD on Mo(110) from MoCl5, in which the co-reactant changes", "Thermal ALD from MoCl5 and O2, in which the film or its face changes"], "conditions": "MoCl5 at 10 Pa for 2 s, then O2 at 100 Pa for 10 s, each followed by 5 s in vacuum.", "method": {"slab": "The slab was cut from the crystal at rev-vdW-DF2's lattice (a = 3.149 Å), and is 6.7 Å thick, with its lowest 50% of atoms held.", "dft": "Plane-wave PAW DFT in our DFT code. Each adsorbed fragment and each step was calculated alone on a slab about 11 to 14 Å wide. Learned potentials proposed poses and paths, and rev-vdW-DF2 gave the structures and the adsorbates' harmonic vibrations. r²SCAN+rVV10, optB88-vdW and RPBE are single points on those. optB88-vdW is close kin to rev-vdW-DF2, so their agreement shows little. RPBE has no dispersion, and can leave a molecule unbound on those structures, which acts as a false barrier to its landing, so its kinetics means little for bulky precursors.", "network": "The steps were listed by rule: the loss of each ligand, the scissions of small fragments, chosen transfers of H and of ligands, and the ways to volatile products. A step outside that list may be faster. A metal complex or silane that any of our cycles doses is taken only in the pose in which it lands, even where a step makes it on the face. Some have a form that is lower by 0.2 to about 2 eV, so such a step can be far too slow.", "rates": "Harmonic transition-state theory, on the adsorbates' own modes less a saddle's lowest, with those under 50 cm⁻¹ raised to that, and ideal gases with their full entropy. There's no tunnelling, and equivalent paths count once. Diffusion and a molecule's landing in its adsorbed state are assumed to have no barrier. An atom joins or leaves a solid, with no barrier, as a bare adatom. On a flat face a lone one usually lies well above the solid, so the last ligand may leave more easily at a real step or island. A metal atom can also do so with one of the face's O, as at a kink, and in a further run with one halogen. Either can give etching, which may or may not be real. Where DFT's layers of a compound film's own elements, or of Al or Zn, gather into islands, atoms also pass straight between those and the solids, which can speed etching as well as growth, though a step's values are a lone adatom's. Other atoms first have to leave theirs.", "simulation": "Our own mean-field rate equations, with 15 sites a nm² and nothing fitted to measurements, ran from the clean face for up to 100 cycles. Residues can go on building up for thousands, so even a growth that isn't marked as still changing may later fall, or stop. By-products never return, one with a metal, Si or B but no C or H leaves no faster than its vapour pressure in that functional allows (where it isn't also a reactant, and the calculated solids and 100 Pa of O2 can make it up; RPBE's is often many powers of ten above the others', and can give false etching), and the face keeps its structure. In a cycle, residues stay on top and block the face, and a solid that their chemical potentials favour is only noted. The precursor was also run by itself, on the steps that all its cycles on this face share, and once more with its metal's carbides, nitrides, oxides and phosphides free to grow and one atomic layer of the film within reach. Any carbon of its own can also become graphite, with no barrier, in a third such run, and in no other. In those three its own O, and its N except on a nitride, are crowded as its other fragments are. No other solid has a surface of its own, so the model can miss the growth of an oxide that ends a real window. The cycles ended sooner only where they repeated exactly, or were very slow to integrate. Any others are marked as still changing if their deposit varied by over 5% plus 0.005 atoms a nm² in the last 30, unless they swing. A swing's mean can depend on the time steps. Bare foreign adatoms that are under 1e-20 a site name no solid, unless the face also holds islands of them, or bare carbon chains.", "crowding": "A fragment's binding weakens as in DFT's layers of it, or of one with the same two or more atoms other than H, and steeply beyond the densest, which a small cell can make too sharp for a large ligand. Any other, and NH3, is raised by the layer's spreading pressure times its van der Waals footprint, and if it's volatile by at most its binding. Any attraction in DFT's layers is left out, unless single atoms gather into islands. A gas with a calculated vapour pressure counts as volatile above 1e-4 Pa, a sharp switch that can itself start or stop the growth. Only this cycle's own layers lend their curves, so another cycle on this face may crowd the same fragment differently. A molecule that may lie on top of the layer takes almost no room, so one that evaporates slowly can pile up past a layer. A metal complex's saddle is raised as its reactants are, and any other by the mean of its two sides. There are no hydrogen bonds between unlike species, so NH3 and H2O are hindered too much. In 5678 of our rev-vdW-DF2 calculations of a fragment or a saddle in a layer of another, made after this rule was chosen, the mean rise was 0.52 eV, and 0.80 eV by this rule, whose mean error was 0.50 eV (77% of the rises' mean size). 40% of those layers were of O, CO, Cl or F, and 75% on pure metals. A full layer can jam, since a step's products need their whole size in it, which can give a false lack of growth. Growth can be very sensitive to those sizes: making one residue 7% smaller cut one cycle's a hundredfold, and giving fragments that differ only in H their own sizes, in place of one, moved some onsets by over 200 K, in several functionals alike. The model also assumes that H crowds only H, that bare metal atoms crowd only each other, that a co-reactant's own O, N, halogen, Si, B, Al or Zn species crowd only each other (but for O beside a halide or oxide precursor), and that all the rest crowd each other. In DFT's layers those groups do crowd each other. The assumption stands in for a real layer's defects and for reactions on top of it, so the groups' amounts can add up to more than a real face holds. One further run has a single group."}, "checks_against_measurements": ["This model missed our pass mark against published processes (70% of each outcome right, and temperatures within 50 K, better than guessing their median and 75% in order). So did an earlier version, whose cases guided its changes. It ran at its own doses, on flat faces, and is fitted to no case, but wasn't built blind to any. Growth counted, self-limited or not, at any temperature that the paper tried, unless one foreign solid stayed favoured. The figures are rev-vdW-DF2's. Its new cases are too few for a pass. Of 6 processes that grew the metal, it grew it in 3, but all of those are just old cases with one more dose. In 6 that grew an oxide or a nitride, it grew no metal, but nothing else either. For 7 precursors, its temperatures of decomposition were a mean 219 K from the published ones (42% of the absolute temperature; +162 K with its sign), or 120 K (23%; +40 K) if their carbon can become graphite, against 85 K for guessing their median. Many of the published ones are only upper bounds, and one is disputed. On the old cases, which are no test of the changes, it grew the metal in 19 of the 24 that did (RPBE in 4, and rev-vdW-DF2 in 2 if every adsorbate crowds every other), and wrongly in 3 of the 11 that didn't. It was off by 78 K (16%; +58 K) in 18 lowest reported temperatures of growth, against 47 K for guessing, and by 267 K (50%; +255 K) in 8 of decomposition, or 126 K (24%; +37 K) with graphite, against 86 K. Temperatures outside 50 to 650 °C count as those ends, and without graphite 9 of the 15 precursors didn't decompose below 650 °C. Most of the processes that grew the metal burn the ligands of Ru, Rh or Ir, and none confirms the model's growth from a chloride, or of a silicide or an aluminide.", "The model also missed our pass mark on published processes for Co, Cu, Ni, Pt, W and four nitrides, with no silicide or aluminide among them. They were listed beforehand, but the model was then changed after runs on closely related cycles, and a few weren't calculated. In rev-vdW-DF2 it grew the metal in 13 of 15 that did (7 if every adsorbate crowds every other, and 4 in RPBE), though two of those were only a Cu precursor's own decomposition. The count stayed at 13 until more of nitrogen's steps were added, which made it 14, but that came after these results had been seen, so the gain is no test. It grew the metal in just 2 of 12 more that had been set aside as poorer tests. It grew a conducting nitride in 2 of 10 that did, and only from 450 °C. Of 28 that gave an oxide, another nitride or nothing, it wrongly grew the conductor in 11 (4 with that crowding), and nothing in 14. With O₂ or O₃ as the only co-reactant, all 12 processes of Co, Cu, Ni and W really gave oxides, but it gave the metal in 7. It was off by a mean 122 K (23% of the absolute temperature; +89 K with its sign) in 11 lowest reported temperatures of growth, most of all on the nitrides, against 79 K for guessing their median. In 11 temperatures of decomposition, many only bounds and none on Cu or Ni, it was off by 264 K (51%; +264 K), or 135 K (26%; +84 K) with graphite, against 66 K. Those figures count as 650 °C the 2 that didn't grow below that, and the 7 that didn't decompose (1 with graphite).", "Against the tabulated enthalpies of 26 whole reactions of 12 precursors (halides, carbonyls and RuO₄), for each molecule of precursor, the mean absolute error was 1.57 eV (47% of the mean size) in rev-vdW-DF2, 1.59 (47%) in r²SCAN+rVV10, 1.94 (57%) in optB88-vdW and 1.76 (52%) in RPBE. Every one was too far uphill in every method, so the methods' spread doesn't show this error. VASP repeated three of them in all but RPBE, and was a further 0.05 to 0.36 eV uphill (2% to 13% of the error). In rev-vdW-DF2, 93 differences between them of over 0.3 eV (5.1 on average) were 15% off, and 95% had the right sign. So rev-vdW-DF2 missed our pass mark (0.5 eV and 15%). For 3 that burn two precursors' ligands, the mean absolute error was 5.53 eV (8.9% of the mean size) in rev-vdW-DF2, 4.46 (7.1%) in r²SCAN+rVV10, 5.67 (9.1%) in optB88-vdW and 4.88 (7.8%) in RPBE. So rev-vdW-DF2 missed our pass mark (the same).", "Against 15 barriers of small molecules on Ru, Rh, Ir and NiAl, derived from measurements (three are those of functionals that match molecular beams, one of them RPBE), the mean absolute error was 0.41 eV (46% of the mean size) in rev-vdW-DF2, 0.50 (55%) in r²SCAN+rVV10, 0.35 (39%) in optB88-vdW and 0.16 (18%) in RPBE. On average rev-vdW-DF2 put the 7 from the gas 0.56 eV (77%) too low, the 5 splittings on the surface 0.29 eV (31%) too low and the 3 recombinations 0.28 eV (22%) too high. In rev-vdW-DF2, 29 differences between them of over 0.2 eV (0.87 on average) were 58% off, and 86% had the right sign. So rev-vdW-DF2 missed our pass mark (0.2 eV and 25%, with differences under 50% off and 85% right in sign). RPBE met it. Trends between faces are barely tested. No measured case had a halogen, a precursor or a large ligand, or was on Mo or a silicide.", "Against 9 binding energies of H, O and small molecules on Ru, Rh and Ir, derived from measurements, the mean absolute error was 0.33 eV (29% of the mean size) in rev-vdW-DF2, 0.49 (43%) in r²SCAN+rVV10, 0.33 (29%) in optB88-vdW and 0.29 (25%) in RPBE. In rev-vdW-DF2, all of them were too strong. RPBE's error is mostly that of NH₃ and two alkanes, which it binds too weakly or not at all. In rev-vdW-DF2, 7 differences between them of over 0.2 eV (0.61 on average) were 25% off, and 100% had the right sign. So rev-vdW-DF2 missed our pass mark (0.2 eV and 25%, with differences under 50% off and 85% right in sign). Trends between faces are barely tested. No measured case had a halogen, a precursor or a large ligand, or was on Mo or a compound."], "this_network": {"fragments": 19, "steps": {"with a saddle": 19, "with no saddle on their lowest proposed path": 1, "with an estimated top": 1, "dropped, since a fragment of theirs falls apart by itself": 1}, "layers": 2}, "how_steps_are_given": "Each functional's list is the reaction energy and the barrier (electronic, in eV), and log10 of the rate constant per second at 200, 300 and 400 °C. All are for the bare face, and count from reactants that lie apart, so crowding changes them. A rate is the constant times each reactant's coverage, and a landing's is for one site at its dose's pressure. The bonds and the prefactor are rev-vdW-DF2's, and the prefactor goes with the electronic barrier at 300 °C. The lists of fastest steps rank only scissions, chosen transfers and desorption, and not additions or most other reverse steps, which may be faster.", "cycle": {"simulation": "rev-vdW-DF2's at 400 °C", "outcome": "no growth of Mo, with solid MoO2 favoured", "route": "A closed route for one unit of film, which doesn't run at any useful rate. It's pieced together from the commonest steps in any of that simulation's cycles, with a preference for taking up a co-reactant and for ordinary by-products. On balance this route takes up no O2.", "net": {"reaction": "MoCl5(g) → Mo(s) + 5/2 Cl2(g)", "electronic energy, and free energy at 200, 300 and 400 °C with each gas at 1 bar, in eV": {"rev-vdW-DF2": [4.97, 4.08, 3.91, 3.74], "r²SCAN+rVV10": [5.58, 4.69, 4.52, 4.35], "optB88-vdW": [5.21, 4.32, 4.14, 3.98], "RPBE": [5.01, 4.12, 3.95, 3.78]}, "agreement": "The functionals agree on the sign at 300 °C, where they differ by up to 0.61 eV, or 15% of its mean size.", "by_other_methods": {"about": "Enthalpy at 298 K, partly from measurement. The gases and the solid's free atoms are in each method, in Gaussians, with rev-vdW-DF2's vibrations. The atoms condense by their elements' measured enthalpies of sublimation (CRC Handbook, 2000), and a compound forms from its elements in rev-vdW-DF2. It has no spin–orbit coupling, whose lowering of a heavy atom would put deposition further downhill. No rate or simulation uses it. Against the tabulated enthalpies of 12 reductions of gaseous halides and oxides by H₂, the mean absolute error was 0.46 eV (20% of the mean size) in ωB97M-V, 0.55 (23%) in ωB97M(2) and 0.35 (15%) in CCSD(T). So ωB97M-V missed our pass mark (0.5 eV and 15%). On the 26 reactions by which the slabs' methods were checked, the mean absolute error was 0.72 eV (21% of the mean size) in ωB97M-V, 0.85 (25%) in ωB97M(2) and 0.32 (9.4%) in CCSD(T). On the 3 that burn ligands, the mean absolute error was 1.68 eV (2.7% of the mean size) in ωB97M-V, 1.68 (2.7%) in ωB97M(2) and 0.32 (2.1%) in CCSD(T) (on the 1 that gave a value). No scored case had Rh or Ir.", "enthalpy_at_25_°C_eV": {"CCSD(T)": 3.91, "ωB97M-V": 3.72, "ωB97M(2)": 4.34}}}, "doses": [{"dose": "MoCl5", "sum": "MoCl5(g) → Mo(s) + 5/2 Cl2(g)", "steps": [{"step": "MoCl5(g) → MoCl5*", "rev-vdW-DF2": [-6.33, 0.0, 3.7, 3.6, 3.6], "r²SCAN+rVV10": [-6.95, 0.0, 3.7, 3.6, 3.6], "optB88-vdW": [-6.17, 0.0, 3.7, 3.6, 3.6], "RPBE": [-4.09, 0.0, 3.7, 3.6, 3.6]}, {"step": "MoCl5* → MoCl2* + 3 Cl*, with no saddle by assumption", "note": "Many starts of MoCl5* fell apart as they relaxed on the learned potential PET-MAD, so the simulation lets it split and rejoin with no saddle, beside any path that has one. DFT didn't test that.", "reaction_energy_eV": {"rev-vdW-DF2": -2.35, "r²SCAN+rVV10": -2.27, "optB88-vdW": -2.41, "RPBE": -2.51}}, {"step": "MoCl2* → MoCl* + Cl*", "rev-vdW-DF2": [0.04, 0.38, 8.8, 9.5, 10.0], "r²SCAN+rVV10": [-0.01, 0.35, 9.1, 9.8, 10.2], "optB88-vdW": [0.06, 0.4, 8.6, 9.3, 9.9], "RPBE": [0.11, 0.49, 7.7, 8.6, 9.2], "bonds_at_the_saddle": "Mo–Cl 2.88 Å", "log10_prefactor": 12.8}, {"step": "MoCl* → Mo* + Cl*", "rev-vdW-DF2": [-0.3, 0.09, 11.7, 11.9, 12.0], "r²SCAN+rVV10": [-0.32, 0.08, 11.8, 12.0, 12.1], "optB88-vdW": [-0.28, 0.09, 11.7, 11.9, 12.0], "RPBE": [-0.19, 0.14, 11.2, 11.5, 11.6], "bonds_at_the_saddle": "Mo–Cl 2.72 Å", "log10_prefactor": 12.7}, {"step": "2 Cl* → Cl2(g)", "times": "5/2", "note": "No minimum was found for Cl2*, whose pieces stand for it.", "rev-vdW-DF2": [6.01, 6.01, -47.2, -36.2, -28.5], "r²SCAN+rVV10": [6.52, 6.52, -52.7, -40.7, -32.3], "optB88-vdW": [6.01, 6.01, -47.2, -36.2, -28.5], "RPBE": [5.07, 5.07, -37.2, -28.0, -21.5], "log10_prefactor": 16.6}, {"step": "Mo* → Mo(s)", "reaction_energy_eV": {"rev-vdW-DF2": -1.12, "r²SCAN+rVV10": -1.18, "optB88-vdW": -1.03, "RPBE": -0.99}}]}]}, "competing_reactions": {"fastest_steps_of_each_reactant_and_ligand": {"MoCl5*": [{"step": "MoCl5* → MoCl2* + 3 Cl*, with no saddle by assumption", "values": "as above"}, {"step": "MoCl5* → MoCl4* + Cl*", "note": "Its top isn't a converged saddle, but is held where a learned potential's was. In DFT further bonds parted beyond its top.", "rev-vdW-DF2": [-1.35, 0.0, 12.5, 12.5, 12.4], "r²SCAN+rVV10": [-1.32, 0.11, 11.2, 11.4, 11.5], "optB88-vdW": [-1.41, 0.0, 13.0, 12.9, 12.8], "RPBE": [-1.34, 0.0, 13.0, 13.0, 12.9], "log10_prefactor": 12.5}, {"step": "MoCl5* → MoCl5(g)", "rev-vdW-DF2": [6.33, 6.33, -48.5, -36.9, -28.8], "r²SCAN+rVV10": [6.95, 6.95, -55.1, -42.4, -33.4], "optB88-vdW": [6.17, 6.17, -46.8, -35.5, -27.6], "RPBE": [4.09, 4.09, -24.6, -17.2, -12.0], "log10_prefactor": 18.7}], "O2*": [{"step": "O2* → 2 O*", "rev-vdW-DF2": [-6.85, 0.08, 11.6, 11.7, 11.8], "r²SCAN+rVV10": [-7.38, 0.05, 11.9, 12.0, 12.1], "optB88-vdW": [-6.89, 0.08, 11.6, 11.8, 11.9], "RPBE": [-6.29, 0.14, 11.0, 11.2, 11.4], "bonds_at_the_saddle": "O–O 1.30 Å", "log10_prefactor": 12.4}, {"step": "O2* → O2(g)", "rev-vdW-DF2": [1.65, 1.65, -1.2, 1.7, 3.7], "r²SCAN+rVV10": [1.42, 1.42, 1.2, 3.7, 5.4], "optB88-vdW": [1.7, 1.7, -1.8, 1.2, 3.3], "RPBE": [1.24, 1.24, 3.1, 5.3, 6.8], "log10_prefactor": 16.2}]}, "the_precursor_alone": {"about": "One dose and purge of the precursor on the clean face at 400 °C, in rev-vdW-DF2's simulation.", "gases_given_off_less_taken_up_per_nm2": {"MoCl5(g)": -460, "MoCl4(g)": 460, "Cl2(g)": 230, "Cl(g)": 0.0086}, "left_on_each_nm2": {"Cl*": 11}, "doubt": "For its gases to leave at 400 °C, the model's crowding has to weaken their binding: MoCl4's by at least 3.1 eV and Cl2's by at least 3.7 eV. On a real face they may stay, or react in another way.", "one_of_its_routes": "MoCl5(g) → MoCl4(g) + 1/2 Cl2(g)", "steps": [{"step": "MoCl5(g) → MoCl5*", "values": "as above"}, {"step": "MoCl5* → MoCl4* + Cl*", "values": "as above"}, {"step": "MoCl4* → MoCl4(g)", "rev-vdW-DF2": [5.74, 5.74, -42.1, -31.6, -24.3], "r²SCAN+rVV10": [5.91, 5.91, -43.9, -33.1, -25.5], "optB88-vdW": [5.64, 5.64, -41.0, -30.7, -23.5], "RPBE": [3.59, 3.59, -19.2, -12.7, -8.2], "log10_prefactor": 18.9}, {"step": "2 Cl* → Cl2(g)", "times": "1/2", "values": "as above"}]}, "by_thermodynamics": {"about": "Each reactant's most favourable overall reaction by itself or with the film, whatever its rate, among the calculated solids and this network's gases, by rev-vdW-DF2's free energy at 300 °C.", "MoCl5": {"reaction": "3/2 Mo(s) + MoCl5(g) → 5/2 MoCl2(s)", "electronic energy, and free energy at 200, 300 and 400 °C with each gas at 1 bar, in eV": {"rev-vdW-DF2": [-3.11, -1.89, -1.65, -1.41], "r²SCAN+rVV10": [-3.41, -2.19, -1.95, -1.71], "optB88-vdW": [-3.35, -2.12, -1.88, -1.64], "RPBE": [-1.74, -0.52, -0.28, -0.04]}, "agreement": "The functionals agree on the sign at 300 °C, where they differ by up to 1.67 eV, or 116% of its mean size."}, "O2": {"reaction": "Mo(s) + O2(g) → MoO2(s)", "electronic energy, and free energy at 200, 300 and 400 °C with each gas at 1 bar, in eV": {"rev-vdW-DF2": [-6.27, -5.32, -5.13, -4.94], "r²SCAN+rVV10": [-6.48, -5.53, -5.34, -5.15], "optB88-vdW": [-6.56, -5.61, -5.42, -5.23], "RPBE": [-5.19, -4.23, -4.04, -3.86]}, "agreement": "The functionals agree on the sign at 300 °C, where they differ by up to 1.38 eV, or 28% of its mean size."}}, "decomposition_in_the_gas": {"method": "Single points in Gaussian bases in our DFT code, on PBE0-D3(BJ) structures, for the single steps that a search with the learned potential OrbMol-v2 found likeliest. Saddles have transition-state theory's rates, and bonds that break without one a ceiling, from rejoining at every collision. The rates are for 10 Pa of the vapour in 100 Pa of N2, and are forward ones alone, so less is lost where the products rejoin. Surfaces, chains and routes of several steps aren't counted, and can be far faster. Against 5 measured rates of silanes' and aluminium alkyls' eliminations at high pressure, the rates were off by a mean factor of 18.1 in ωB97M-V, 19.8 in PBE0-D3(BJ) and 86.0 in r²SCAN-D4. As free-energy barriers, in ωB97M-V, 8 differences between them of over 0.2 eV (0.68 on average) were 29% off, and 100% had the right sign. So ωB97M-V missed our pass mark (tenfold, with differences under 50% off and 85% right in sign). No transition metal's rate was checked, nor the slowing at low pressure. These rates aren't in the simulation.", "MoCl5": {"fastest_at_400_°C": "MoCl5 → MoCl4 + Cl", "log10 of a ceiling on the calculated channels' forward rate per second at 200, 300 and 400 °C": {"ωB97M-V": [-2.2, 0.4, 2.0], "PBE0-D3(BJ)": [-3.7, -0.8, 1.1], "r²SCAN-D4": [-5.9, -2.4, -0.1], "ωB97M(2)": [-4.0, -1.0, 0.9], "CCSD(T)": [-3.0, -0.3, 1.5]}}, "O2": {"fastest_at_400_°C": "O2 → 2 O", "log10 of a ceiling on the calculated channels' forward rate per second at 200, 300 and 400 °C": {"ωB97M-V": [-48.3, -38.7, -32.0], "PBE0-D3(BJ)": [-49.1, -39.4, -32.5], "r²SCAN-D4": [-51.4, -41.2, -34.1], "ωB97M(2)": [-47.9, -38.4, -31.7], "CCSD(T)": [-45.8, -36.6, -30.2]}}}}, "simulated_growth": {"about": "Simulated every 25 °C. Growth is the metal's atoms a nm² in the last cycle, and counts from 0.15. It's unlimited, as in chemical vapour deposition, if it's over 30 or if a dose of the precursor by itself still deposits over a quarter as much after 200 to 1,900 s of it, on the shared steps, which lack any traps or routes that this cycle's add. That deposit may then still be changing, by tenfold or more. What one reactant deposits otherwise is named at about that share, and etching is a net loss of the metal. Such rates assume an endless supply of gas. Self-limited growth needn't be saturated, since the cycle may clear the residues that stop a reactant by itself. A window is where growth is self-limited, the metal's share of the deposit is within 9 at.% of the film's, the precursor doesn't go on depositing with its residues, and no foreign solid is named. One is named only if it's favoured at the end of every dose (in unlimited growth, of the precursor's), among the elements and the incomplete set of compounds, nearly all binary, that were calculated. The face also has to hold over one atom a nm² of each of its foreign elements, even if only in whole ligands, so a solid may be favoured within a window too. Of several, the one that gains most for each of its atoms is named, though another may be more stable. All four functionals put every checked deposition from a halide, a carbonyl or RuO4 too far uphill, by about half of its enthalpy's mean size, so a lack of growth, or etching, may be false even where they agree.", "doubt": "MoCl4 leaves as fast as its vapour pressure in the model allows at 50 °C in optB88-vdW. That rate is an upper bound, and the pressure can be several powers of ten off, so any etching, onset or end of growth there is unsure. Near or below the simulated amounts of O*, DFT's layers rebuild the face or react, so their saturation is unsure, and a real face may go on reacting.", "rev-vdW-DF2": {"outcomes": {"50 to 650 °C": "no growth of Mo, with solid MoO2 favoured"}, "°C": [100, 150, 200, 250, 300, 350, 400], "Mo in a cycle": [0, 0, 0, 0, 0, 0, 0], "Mo from the precursor alone": [0, 0, 0, 0, 0, 0, 0], "at_400_°C_where_the_cycles_give_no_growth": {"left_on_each_nm2": {"O*": 15}}}, "r²SCAN+rVV10": {"outcomes": {"50 to 650 °C": "no growth of Mo, with solid MoO2 favoured"}, "°C": [100, 150, 200, 250, 300, 350, 400], "Mo in a cycle": [0, 0, 0, 0, 0, 0, 0], "Mo from the precursor alone": [0, 0, 0, 0, 0, 0, 0], "at_400_°C_where_the_cycles_give_no_growth": {"left_on_each_nm2": {"O*": 15}}}, "optB88-vdW": {"outcomes": {"50 to 650 °C": "no growth of Mo, with solid MoO2 favoured"}, "°C": [100, 150, 200, 250, 300, 350, 400], "Mo in a cycle": [0, 0, 0, 0, 0, 0, 0], "Mo from the precursor alone": [0, 0, 0, 0, 0, 0, 0], "at_400_°C_where_the_cycles_give_no_growth": {"left_on_each_nm2": {"O*": 16}}}, "RPBE": {"outcomes": {"50 to 650 °C": "no growth of Mo, with solid Mo4O11 favoured"}, "°C": [100, 150, 200, 250, 300, 350, 400], "Mo in a cycle": [0, 0, 0, 0, 0, 0, 0], "Mo from the precursor alone": [0, 0, 0, 0, 0, 0, -0.21], "at_400_°C_where_the_cycles_give_no_growth": {"left_on_each_nm2": {"O*": 14}}}, "rev-vdW-DF2, if every adsorbate crowds every other": {"50 to 650 °C": "no growth of Mo, with solid MoO2 favoured"}, "rev-vdW-DF2, if a metal atom can join or leave the film with one halogen, as at a kink": {"50 to 650 °C": "no growth of Mo, with solid MoO2 favoured"}}, "one_simulated_cycle": {"about": "Cycle 3 of rev-vdW-DF2's simulation at 400 °C, on each nm². Only the largest amounts are given.", "doses": [{"dose": "MoCl5", "gases_given_off_less_taken_up": {"O2(g)": 0.025}, "left_after_its_purge": {"O*": 15}}, {"dose": "O2", "gases_given_off_less_taken_up": {"O2(g)": -0.025}, "left_after_its_purge": {"O*": 15}}]}, "simulated_window_up_to_400_°C": {"rev-vdW-DF2": "none", "r²SCAN+rVV10": "none", "optB88-vdW": "none", "RPBE": "none", "agreement": "No functional has one.", "rev-vdW-DF2, if every adsorbate crowds every other": "none", "rev-vdW-DF2, if a metal atom can join or leave the film with one halogen, as at a kink": "none"}}